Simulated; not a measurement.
{"formula": "Cs3TlCo2F8", "space_group": "P-3m1", "property": "relaxed structure and formation energy", "method": {"name": "r²SCAN+U (U = 2.3 eV on Co)", "program": "our DFT code", "known_error": "On oxides and halides with a U in our tests, it missed measured formation enthalpies by 0.03 eV per atom and volumes by 1% on average. Its competing phases and elements may have used any of our builds. Put on one zero, their energies agreed within 0.13 meV per atom in nine of ten, but about one magnetic run in fifty ended in another state."}, "notes": ["A learned potential took the relaxation's first steps, and DFT finished it. No distortion of lower symmetry was looked for, except any that an order of spins or orbitals brings, so the crystal may be unstable against one.", "The values with spin–orbit coupling rest on a further run, with no atom moved and the spins started along c. All the others leave it out. In our tests on six compounds, our DFT code and VASP differed by 0.01 eV per atom on average in the coupling's effect on the formation energy.", "The hull is built from a list of measured and predicted phases of these elements, in the same method. Most of those were relaxed by a learned potential and then loosely by DFT, which in a few left the potential's cell as it was.", "The energies of the metals with a U, and of O₂, F₂ and Cl₂, each have a shift that is fitted to measured formation enthalpies.", "In our tests on fluorides of Cr and Co, the method favoured the metal's higher valence by about 0.2 eV per metal atom, which bears on the energy above the hull.", "A label such as Cs1 counts that element's sites, in the structure's order.", "The formation energy is relative to bcc Cs, hcp Tl, Co's fitted energy and F₂'s fitted energy.", "Our list of phases has no other structure of this formula, so none was compared.", "In our tests on five chlorides and bromides, the gap in r²SCAN with a U was up to 1.5 eV too narrow. We have tested no fluoride, whose gap may be several eV too narrow.", "r²SCAN+U can choose the wrong magnetic order, or give one to a crystal that really has none."], "caution": "Some of these results are doubtful; see the notes after them.", "values": {"formation_energy_eV_per_atom": -2.503, "energy_above_hull_meV_per_atom": 86, "band_gap_eV": 4.15, "gap_is_direct": false, "least_direct_gap_eV": 4.16, "density_g_per_cm3": 4.73, "volume_Å3_per_atom": 21.87, "magnetic_order": "antiferromagnetic", "kind_of_order_is_decided_in_this_method": true, "net_moment_μB_per_formula_unit": 0.0, "formation_energy_with_spin_orbit_eV_per_atom": -2.49, "band_gap_with_spin_orbit_eV": 4.05, "dimensions_of_bonding": 3, "is_polar": false, "nearest_neighbours_Å": {"Co–F": 1.88, "Tl–F": 2.66, "Cs–F": 2.76}, "neighbours": {"Cs1": "12 F (6 at 3.18 and 6 at 3.74 Å) [distorted CsF₁₂ icosahedron]", "Cs2": "10 F (1 at 2.76, 6 at 3.27 and 3 at 3.47 Å)", "Tl": "6 F at 2.66 Å [TlF₆ octahedron, angles 81 to 99°]", "Co": "4 F (1 at 1.88 and 3 at 1.93 Å) [CoF₄ tetrahedron, angles 103 to 116°]", "F1": "1 Co at 1.88 Å and 4 Cs (1 at 2.76 and 3 at 3.74 Å)", "F2": "1 Co at 1.93 Å, 1 Tl at 2.66 Å (Co–F–Tl 164°) and 4 Cs (1 at 3.18, 2 at 3.27 and 1 at 3.47 Å)"}, "shortest_distances_of_other_pairs_Å": {"Cs–Co": 3.83, "Cs–Tl": 3.93}, "lowest_mixture_of_other_formulas": [{"formula": "Cs4Co3F10", "space_group": "Cmce", "share_of_atoms": 0.486, "formation_energy_eV_per_atom": -2.691, "structure_is_from": "the Materials Project"}, {"formula": "Cs7Co4F15", "space_group": "P2_1/c", "share_of_atoms": 0.371, "formation_energy_eV_per_atom": -2.726, "structure_is_from": "the Materials Project"}, {"formula": "TlF", "space_group": "Pbcm", "share_of_atoms": 0.143, "formation_energy_eV_per_atom": -1.893, "structure_is_from": "the Materials Project"}], "energy_above_that_mixture_meV_per_atom": 86}, "structure": {"cell": {"a": 6.461, "c": 8.469}, "sites": [["Cs", "1a", 0, 0, 0], ["Cs", "2d", "1/3", "2/3", 0.3538], ["Tl", "1b", 0, 0, 0.5], ["Co", "2d", "1/3", "2/3", 0.806], ["F", "2d", "1/3", "2/3", 0.0279], ["F", "6i", 0.1779, 0.8221, 0.7076]], "relaxed_in": "r²SCAN+U (U = 2.3 eV on Co)", "before_relaxation": {"source": "a calculated one from the Alexandria database", "space_group": "P-3m1", "cell": {"a": 6.624, "c": 8.584}, "sites": [["Cs", "1a", 0, 0, 0], ["Cs", "2d", "1/3", "2/3", 0.3424], ["Tl", "1b", 0, 0, 0.5], ["Co", "2d", "1/3", "2/3", 0.7992], ["F", "2d", "1/3", "2/3", 0.02], ["F", "6i", 0.1786, 0.8214, 0.7061]]}}, "notes_on_the_results": {"notes": ["The lowest orders that were compared lie within 1 meV per magnetic atom of each other, so in this method the crystal would order only below about 10 K, if at all, unless other pairs of spins couple more strongly.", "Through its 6 F, Tl shares corners with 6 Co. Through its 4 F, Co shares corners with 3 Tl. That count leaves out Cs.", "Occupations of the d shells' natural orbitals, out of 1 for each spin, with U = 2.3 eV on Co: Co, majority 1.00 × 2, 0.99 × 3 and minority 1.00 × 2, 0.09, 0.08 × 2.", "The electrons with a U may settle in several states, and this is the lowest that a search found in this cell.", "The band gap is indirect, from L to A. The least direct gap lies at A."]}, "run_times": {"relaxation_and_ground_state": ["The learned potential PET-OMat, first guess at the structure, which DFT may not use (14 atoms): 12 s on 4 vCPUs (AMD EPYC).", "Our DFT code, r²SCAN+U single point, 13 runs: from 11 s (14 atoms, 36 k-points, light settings) to 99 s (14 atoms, 144 k-points, spin-polarised) on 4 vCPUs (Intel Xeon), summing to 7.2 min.", "Our DFT code, r²SCAN+U single point, 4 runs (28 atoms, spin-polarised, light settings): from 8 s (18 k-points) to 21 s (24 k-points) on 16 vCPUs (Intel Xeon), summing to 49 s.", "Our DFT code, r²SCAN+U search for the lowest filling of the orbitals, 2 runs (14 atoms, 9 k-points, spin-polarised, light settings): 22 to 63 s each on 4 vCPUs (Intel Xeon).", "Our DFT code, r²SCAN+U relaxation (14 atoms, 36 k-points, spin-polarised, 6 steps): 18 s on 16 vCPUs (Intel Xeon).", "Our DFT code, r²SCAN+U single point with band energies, 2 runs (14 atoms, 144 k-points, spin-polarised): 35 s (bands at 28 k-points) and 42 s (bands at 46 k-points) on 16 vCPUs (Intel Xeon).", "Our DFT code, r²SCAN+U single point with band energies (14 atoms, 18 k-points, bands at 10 k-points, spin-polarised): 49 s on 4 vCPUs (Intel Xeon).", "Our DFT code, r²SCAN+U+SOC single point with band energies (14 atoms, 18 k-points, bands at 10 k-points): 23 s on 16 vCPUs (Intel Xeon).", "Together these used 83 vCPU-minutes."]}}